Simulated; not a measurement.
{"formula": "TbPO4", "space_group": "I4_1/amd", "property": "the elastic constants, and the bulk, shear and Young's moduli", "method": {"name": "small strains, starting from the crystal as relaxed in vdW-DF2", "program": "VASP 6.6.1", "run_in": "vdW-DF2", "as_run": ["VASP strained the relaxed crystal, in vdW-DF2."], "by_quantity": ["bulk modulus: vdW-DF2, Hill's mean"], "in_general": "The cell is strained slightly along each independent direction, its atoms are relaxed, and the elastic constants are read from the stresses, in the ground state's own method and magnetic order. The moduli are Hill's means for a dense polycrystal at 0 K. They say how a perfect crystal gives at first, and nothing of when it yields or breaks. Our DFT code, VASP or ABINIT gives the forces and stresses, and our own scripts fit the constants to them. Outside our DFT code they also relax the atoms, and they correct VASP's stress for its cutoff.", "caveats": ["Our PAW files hold the 4f electrons of Tb in the core, as those of a trivalent ion, so its 4f moments and levels are left out unless a method treats that shell by name."]}, "notes": ["VASP strained the relaxed crystal, in vdW-DF2."], "caution": "Some of these results are doubtful; see the notes after them.", "values": {"bulk_modulus_in_GPa": 134, "shear_modulus_in_GPa": 59, "Young's_modulus_in_GPa": 155}, "structure": {"origin_choice": 2, "cell": {"a": 7.049, "c": 6.2}, "sites": [["Tb", "4a", 0, 0.75, 0.125], ["P", "4b", 0, 0.25, 0.375], ["O", "16h", 0, 0.0764, 0.2171]], "relaxed_in": "vdW-DF2", "starting_structure": "a measured one from the Crystallography Open Database"}, "notes_on_the_results": {"notes": ["Elastic constants in GPa (atoms relaxed under strains of about 1%, x along a and y in the plane of a and b): C₁₁ = 253, C₁₂ = 24.7, C₁₃ = 88.7, C₃₃ = 333, C₄₄ = 67.5, C₆₆ = 16.8.", "A polycrystal, by Hill's mean: bulk modulus 134 GPa, shear modulus 59.4 GPa, Young's modulus 155 GPa, Poisson's ratio 0.31. The crystal is so anisotropic that the mean is only a rough guide, since Reuss's and Voigt's bounds put the shear modulus between 46.0 and 72.8 GPa."]}, "run_times": {"this_calculation": ["The learned potential PET-OMat, finite-difference Hessian to precondition DFT's relaxation, 4 runs (12 atoms): 9 to 12 s each on 4 vCPUs (Intel Xeon), summing to 42 s.", "VASP, vdW-DF2 relaxation in a fixed cell for the elastic constants, 4 runs (12 atoms, 5×5×5 k-mesh): from 98 s (2 steps) to 10 min (4 steps) on 16 vCPUs (AMD EPYC), summing to 17 min.", "Together these used 4.6 vCPU-hours."]}}